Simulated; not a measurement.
{"formula": "Sr3PbO", "space_group": "Pm-3m", "property": "electric field gradients and quadrupole couplings", "method": {"name": "r²SCAN+rVV10", "program": "dft", "known_error": "In our tests on 74 crystals, 83 quadrupole couplings of various elements lay typically 10% from the measured ones, and within 25% four times in five, though small ones can be far off."}, "notes": ["The gradients are for atoms at rest. Vzz is the tensor's principal value of largest size. A coupling is the size of eQVzz/h, for the isotope's tabulated quadrupole moment Q (Stone, IAEA, INDC(NDS)-0833, 2021).", "Spin–orbit coupling is left out, which can move the gradients at and beside Pb. In our tests it moved some heavy elements' by next to nothing, and Bi's in Bi₂Se₃ by over half."], "caution": "The crystal's structure or ground state is in some doubt; see the notes after the results.", "values": {"sites": {"Sr": {"Vzz_1e21_V_per_m2": -6.82, "asymmetry": 0.0, "Vzz_axis": "along ⟨100⟩ (towards a neighbouring O)", "isotope": "87Sr", "quadrupole_coupling_size_MHz": 50.3, "highest_NQR_line_MHz": 8.38}, "Pb": {"Vzz_1e21_V_per_m2": 0.0}, "O": {"Vzz_1e21_V_per_m2": 0.0}}}, "structure": {"cell": {"a": 5.14}, "sites": [["Sr", "3c", 0, 0.5, 0.5], ["Pb", "1a", 0, 0, 0], ["O", "1b", 0.5, 0.5, 0.5]], "relaxed_in": "r²SCAN+rVV10", "starting_structure": "a measured one from the Crystallography Open Database"}, "ground_state": {"method": "r²SCAN+rVV10", "program": "dft", "energy_above_hull_meV_per_atom": 0, "magnetic_order": "none"}, "notes_on_the_results": {"notes": ["Among the atoms of Sr, Vzz lies along 3 different directions.", "The remaining notes are on the crystal's structure and ground state.", "The ground state's bands, in r²SCAN+rVV10, touch or overlap only slightly, and that functional can close a real gap."]}, "run_times": {"this_property": ["r²SCAN+rVV10 single point with electric field gradients, 2 runs (5 atoms): 6 s (1,372 k-points) and 11 s (2,916 k-points) on 4 vCPUs (AMD EPYC)."]}}